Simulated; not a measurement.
{"formula": "LaCeTi2O6", "space_group": "Pmn2_1", "property": "orbital make-up of the electronic states", "method": {"name": "r²SCAN+U (U = 1 eV on Ce and 1.4 eV on Ti), with Löwdin's projections of the states", "program": "dft", "known_error": "We haven't tested it with a U on an f shell, and without a U another choice of orbitals often changes a share by 10 to 60% of itself, and typically moves a centre by 0.1 eV, or by 0.3 for an early metal's d and 0.7 for a metal's p."}, "notes": ["The DFT code projects the states on free atoms' orbitals, made orthogonal by Löwdin's method, and our own script averages over energy, so counts and shares are approximate.", "A shell's centre is the mean energy of the middle 80% of its filled states, over all its element's atoms, and its marks are the means around their 10% and 90% points. Its count includes its share of the bonds, so a formally empty shell has one too.", "What a shell has below the lowest energy that is counted, as in the 2s bands of N, O and F, is left out, so its count can be short.", "Energies are from the valence-band top, and states are counted down to −12 eV. A shell may have gaps between its marks, so its centre is a mean and needn't be a level. Weight in a distant band can pull a mark far out, and the centre too.", "The U lowers the filled states of the shell that it acts on and raises the empty ones, so these figures depend on its size.", "The shares of the highest filled and the lowest empty state are means over any states that are degenerate with them. Those within 0.3 eV can differ, since a flatter band nearby can outweigh that state.", "The rest of the states lies in shells that aren't named, such as most elements' outer s, or in no orbital, as between the atoms. Most metals' empty p shells aren't projected on, so their neighbours' counts and shares take in part of that weight.", "The d shells of La and Ce are wide enough to take in part of the neighbours' states, so their weight in the filled states can be too high.", "The f shell of La is empty in the free atom, so its count is mixed in from other states, and its weight in the filled states depends much on the projection.", "These states are calculated without spin–orbit coupling, which would split Ce 4f.", "The remaining notes are on the crystal's structure and ground state.", "In our tests on oxides, the gap in r²SCAN with a U missed measured ones by 0.5 eV on average, and was about as often too wide as too narrow.", "r²SCAN+U can choose the wrong magnetic order, or give one to a crystal that really has none."], "caution": "The crystal's structure or ground state is in some doubt; see the notes after the results.", "values": {"filled_shells": {"La 5d": {"electrons_per_atom": 1.2, "centre_eV": -5.52, "lower_mark_eV": -6.7, "upper_mark_eV": -3.9}, "La 4f": {"electrons_per_atom": 0.2, "centre_eV": -4.37, "lower_mark_eV": -6.0, "upper_mark_eV": -1.4}, "Ce 5d": {"electrons_per_atom": 1.2, "centre_eV": -5.51, "lower_mark_eV": -6.7, "upper_mark_eV": -3.9}, "Ce 4f": {"electrons_per_atom": 1.2, "centre_eV": -0.77, "lower_mark_eV": -4.1, "upper_mark_eV": -0.4}, "Ti 3d": {"electrons_per_atom": 2.1, "centre_eV": -3.82, "lower_mark_eV": -6.4, "upper_mark_eV": -0.2}, "O 2p": {"electrons_per_atom": 4.9, "centre_eV": -5.02, "lower_mark_eV": -6.5, "upper_mark_eV": -3.7}}, "shares_within_0.3_eV_of_the_valence_band_top_percent": {"Ti 3d": 72, "O 2p": 17, "Ce 4f": 4, "Ce 5d": 2, "La 5d": 2, "La 4f": 1, "the rest": 2}, "shares_within_0.3_eV_of_the_conduction_band_bottom_percent": {"Ti 3d": 77, "Ce 4f": 9, "O 2p": 6, "Ce 5d": 2, "La 5d": 2, "La 4f": 2, "the rest": 1}, "shares_of_the_highest_filled_state_percent": {"Ti 3d": 74, "O 2p": 13, "Ce 4f": 5, "La 4f": 2, "Ce 5d": 2, "La 5d": 2, "the rest": 2}, "shares_of_the_lowest_empty_state_percent": {"Ti 3d": 93, "O 2p": 2, "Ce 4f": 1, "La 5d": 1, "La 4f": 1, "Ce 5d": 1}, "other_spins_edge_below_the_valence_band_top_eV": 3.3, "other_spins_edge_above_the_conduction_band_bottom_eV": 0.43, "top_and_bottom_have_opposite_spins": false}, "structure": {"cell": {"a": 7.87, "b": 5.699, "c": 5.596}, "sites": [["La", "2a", 0, 0.197, 0], ["Ce", "2a", 0, 0.6964, 0.4776], ["Ti", "4b", 0.2501, 0.7495, 0.9884], ["O", "2a", 0, 0.2641, 0.5763], ["O", "2a", 0, 0.7637, 0.8963], ["O", "4b", 0.2049, 0.949, 0.2831], ["O", "4b", 0.2067, 0.4515, 0.1962]], "relaxed_in": "r²SCAN+U (U = 1 eV on Ce and 1.4 eV on Ti)", "starting_structure": "a guess, made by putting other elements into another crystal's structure, and relaxing or resizing it with learned potentials"}, "ground_state": {"method": "r²SCAN+U", "program": "dft", "energy_above_hull_meV_per_atom": 1, "magnetic_order": "ferromagnetic"}, "notes_on_the_results": {"notes": ["The remaining notes are on the crystal's structure and ground state.", "The electrons with a U may settle in several states, and this is the lowest that a search found in this cell."]}, "run_times": {"this_property": ["r²SCAN+U single point with density of states (20 atoms, 120 k-points, 700-point k-mesh for the density of states, spin-polarised): 5.1 min on 16 vCPUs (Intel Xeon)."]}}